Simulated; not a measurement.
{"formula": "RbBrF6", "space_group": "R-3m", "property": "Bader charges", "method": {"name": "r²SCAN, with Bader's analysis of the density", "program": "our DFT code", "known_error": "In our tests on over 100 crystals, our DFT code's and VASP's mean charges of an element differed by 0.01 e in the median, and by about 0.3 e at most, in perchlorates, where our DFT code's match a calculation with all the electrons."}, "notes": ["A Bader charge is not an oxidation state: in a salt it's usually smaller, and in an alloy it also counts how the atoms share the space.", "Our own script averages the atoms' charges, and gives any maximum of the density on a bond between two like atoms of a non-metal or metalloid to those atoms.", "The remaining notes are on the crystal's structure and ground state.", "The gap of a halide in r²SCAN is typically 25 to 35% too narrow, by our tests."], "values": {"mean_charges_e": {"Rb": 0.94, "Br": 2.42, "F": -0.56}, "mean_basin_volumes_Å3": {"Rb": 25.4, "Br": 9.1, "F": 16.2}}, "structure": {"cell": {"a": 7.761, "c": 7.575}, "sites": [["Rb", "3a", 0, 0, 0], ["Br", "3b", 0, 0, 0.5], ["F", "18h", 0.1127, 0.8873, 0.6469]], "relaxed_in": "r²SCAN", "starting_structure": "a calculated one from the Materials Cloud three-dimensional crystals database, as copied in the data set Massive Atomic Diversity"}, "ground_state": {"method": "r²SCAN", "program": "our DFT code", "energy_above_hull_meV_per_atom": 0, "magnetic_order": "none"}, "run_times": {"this_property": ["Our DFT code, r²SCAN single point with Bader charges (8 atoms, 7×7×7 k-mesh): 6 s on 4 vCPUs (AMD EPYC)."]}}